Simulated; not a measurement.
{"formula": "KBa2NpS5", "space_group": "Immm", "property": "relaxed structure and formation energy", "method": {"name": "r²SCAN+rVV10", "program": "dft", "known_error": "On compounds of Pa to Cm in our tests, with or without rVV10, it missed over 50 measured formation enthalpies by 0.07 to 0.08 eV per atom and 147 volumes by 2.2% on average."}, "notes": ["A learned potential took the relaxation's first steps, and DFT finished it. No distortion of lower symmetry was looked for, except any that an order of spins or orbitals brings, so the crystal may be unstable against one.", "The values with spin–orbit coupling rest on a further run, with no atom moved and the spins started along c. All the others leave it out. With Pa to Cm we haven't tested the coupling's effect on the formation energy against measurement, and it can differ much between functionals and between programs.", "The hull is built from a list of measured and predicted phases of these elements, in the same method. Most of those were relaxed by a learned potential and then loosely by DFT, which in a few left the potential's cell as it was.", "In our tests the cohesive energies of Th to Cm missed by up to 1 eV per atom.", "A label such as S1 counts that element's sites, in the structure's order.", "The formation energy is relative to bcc K, bcc Ba, α-Np and orthorhombic S₈.", "Our list of phases has no other structure of this formula, so none was compared.", "A partly filled 5f shell has several states in r²SCAN, and a calculation can end in one that is up to 0.1 eV per atom above the lowest, with another gap and another ranking of the magnetic orders.", "The moments on neptunium are the spins alone, without the orbital moment, which opposes the spin and is usually as large or larger. The real moments on neptunium, and their order, may be quite different, or they may vanish.", "Neptunium has no stable isotope, so this crystal is radioactive.", "Its two gaps alone don't show whether spin–orbit coupling has inverted the bands.", "With spin–orbit coupling a gap in r²SCAN+rVV10 is usually too narrow, unless the bands are inverted, so it needn't be nearer the real one than the gap without.", "r²SCAN+rVV10 can choose the wrong magnetic order, or give one to a crystal that really has none."], "values": {"formation_energy_eV_per_atom": -1.902, "energy_above_hull_meV_per_atom": 119, "cohesive_energy_eV_per_atom": 4.75, "band_gap_eV": 0.55, "gap_is_direct": false, "least_direct_gap_eV": 0.73, "density_g_per_cm3": 4.18, "volume_Å3_per_atom": 31.37, "magnetic_order": "antiferromagnetic", "kind_of_order_is_decided_in_this_method": true, "net_moment_μB_per_formula_unit": 0.0, "formation_energy_with_spin_orbit_eV_per_atom": -1.911, "band_gap_with_spin_orbit_eV": 0.29, "dimensions_of_bonding": 3, "is_polar": false, "nearest_neighbours_Å": {"Np–S": 2.56, "Ba–S": 3.08, "K–S": 3.72}, "neighbours": {"K": "10 S (2 at 3.72 and 8 at 3.76 Å)", "Ba": "7 S (2 at 3.08, 1 at 3.11 and 4 at 3.33 Å)", "Np": "6 S (2 at 2.56 and 4 at 2.60 Å) [NpS₆ octahedron, angles 85 to 95°]", "S1": "2 Np at 2.56 Å (180° apart), 2 Ba at 3.11 Å and 2 K at 3.72 Å", "S2": "1 Np at 2.60 Å, 3 Ba (1 at 3.08 and 2 at 3.33 Å) and 2 K at 3.76 Å"}, "lowest_mixture_of_other_formulas": [{"formula": "Ba4NpS6", "space_group": "R-3c", "share_of_atoms": 0.509, "formation_energy_eV_per_atom": -2.325, "structure_is_by_analogy": true}, {"formula": "K2NpS3", "space_group": "C2/m", "share_of_atoms": 0.333, "formation_energy_eV_per_atom": -1.769, "structure_is_from": "Alexandria"}, {"formula": "Ba2NpS6", "space_group": "P4_2/nmc", "share_of_atoms": 0.083, "formation_energy_eV_per_atom": -1.792, "structure_is_by_analogy": true}, {"formula": "BaS3", "space_group": "P-42_1m", "share_of_atoms": 0.074, "formation_energy_eV_per_atom": -1.321, "structure_is_from": "the Materials Project"}], "energy_above_that_mixture_meV_per_atom": 119}, "structure": {"cell": {"a": 5.124, "b": 7.441, "c": 14.807}, "sites": [["K", "2a", 0, 0, 0], ["Ba", "4j", 0.5, 0, 0.29], ["Np", "2c", 0.5, 0.5, 0], ["S", "2d", 0.5, 0, 0.5], ["S", "8l", 0, 0.2358, 0.3706]], "relaxed_in": "r²SCAN+rVV10", "before_relaxation": {"source": "a calculated one from the Alexandria database", "space_group": "Immm", "cell": {"a": 5.114, "b": 7.617, "c": 14.874}, "sites": [["K", "2a", 0, 0, 0], ["Ba", "4j", 0.5, 0, 0.2885], ["Np", "2c", 0.5, 0.5, 0], ["S", "2d", 0.5, 0, 0.5], ["S", "8l", 0, 0.2318, 0.3708]]}}, "notes_on_the_results": {"notes": ["Through its 7 S, Ba shares faces with 2 Np, edges with 6 Ba, and corners with 1 Ba and 2 Np. Through its 6 S, Np shares faces with 4 Ba, and corners with 4 Ba and 2 Np (Np–S–Np 180°). That count leaves out K.", "Its gap is called direct or indirect in the zone of the magnetic cell, which is twice as large as the crystal's primitive cell and folds its bands. r²SCAN puts the filled 5f levels of neptunium too high and the empty ones too low, so the real gap may be much wider than r²SCAN's."]}, "run_times": {"relaxation_and_ground_state": ["The learned potential PET-OMat, first guess at the structure, which DFT may not use (9 atoms): 8 s on 4 vCPUs (AMD EPYC).", "r²SCAN+rVV10 single point, 8 runs: from 14 s (9 atoms, 48 k-points, light settings) to 97 s (9 atoms, 45 k-points, spin-polarised) on 4 vCPUs (Intel Xeon), summing to 6.7 min.", "r²SCAN+rVV10 single point, 9 runs (spin-polarised): from 15 s (18 atoms, 36 k-points, light settings) to 7.9 min (36 atoms, 32 k-points, light settings) on 16 vCPUs (Intel Xeon), summing to 20 min.", "r²SCAN+rVV10 relaxation, 9 runs (spin-polarised): from 34 s (9 atoms, 135 k-points, 2 steps) to 13 min (18 atoms, 32 k-points, 14 steps) on 16 vCPUs, summing to 51 min.", "r²SCAN+rVV10 relaxation, 3 runs (18 atoms, spin-polarised): from 6.2 min (100 k-points, 2 steps) to 9.6 min (80 k-points, 7 steps) on 32 vCPUs (Intel Xeon), summing to 23 min.", "r²SCAN+rVV10 single point with band energies, 3 runs (18 atoms, spin-polarised): from 42 s (25 k-points, bands at 9 k-points) to 88 s (64 k-points, bands at 89 k-points) on 16 vCPUs (Intel Xeon), summing to 3.1 min.", "r²SCAN+rVV10+SOC single point with band energies, 2 runs (18 atoms, 25 k-points): 5.3 min (bands at 9 k-points) and 38 min (with a search for the band edges over many further k-points) on 16 vCPUs (Intel Xeon).", "Together these used 44 vCPU-hours."]}}